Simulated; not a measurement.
{"material": "amorphous Si₀.₈Ta₀.₂O₂.₁ on InGaAs₂", "family": "amorphous insulators on silicon, germanium and other cubic channels", "design": {"channel": "InGaAs2", "host": "Si", "guest": "Ta", "share": 0.2, "nitrogen": 0}, "what": "one periodic stack of amorphous Si₀.₈Ta₀.₂O₂.₁ and InGaAs₂(001), with two interfaces", "formula": "Ga24In24Ta10As40O117Si40", "method": "A stack is periodic, with two abrupt interfaces on InGaAs₂(001), and has no native oxide, interlayer, hydrogen or fixed charge. Both of the channel's faces end in Ga and In. The insulator has just enough extra anions to take the electrons of the faces' cut bonds. The channel is an unstrained, ordered cell of eight atoms, and not a random alloy. The insulator was melted and quenched between the faces by the learned potential PET-MAD, with every mass set to 25 u, under restraints that keep the channel whole, its back bonds free of anions, the anions apart and the film unpolarised. Then r²SCAN relaxed it for up to about eight steps at one k-point, with the channel's inner planes held, and lined up the two sides by the potentials at their atoms. The insulator's edges are medians over 6 cells of the glass alone, which PET-MAD quenched and r²SCAN relaxed. They are from PBE0 with 1/ε∞ of exact exchange, in one snapshot of PET-MAD's zero-point and 300 K vibrations. The channel's edges are HSE06's at r²SCAN's lattice, with the valence edge raised as spin–orbit coupling raises r²SCAN's. The code is our DFT code, but for the channel's lattice and spin–orbit shift and the glass's ε∞, which are VASP's.", "check_against_measurements": {"summary": "This method failed its check, against internal photoemission from one group on 12 channels and photoemission from seven groups on silicon. Between channels, a change in the insulator's conduction edge over the channel's valence edge was 0.68 eV off (root mean square), where 0.5 was allowed and predicting no change gives 0.70. A change of insulator was 0.69 eV off for electrons, against 0.64, and 0.87 for holes, against 0.92. Without silica, both were about twice as far off as predicting no change. Against internal photoemission, the conduction edges of insulators other than silica lay 0.5 eV too low on silicon, on average, and 0.5 eV too high on germanium. Barriers for holes were 0.7 eV too high on average, and Al₂O₃'s and HfO₂'s on silicon 0.9 to 2.3 eV too high. Nine of the alloy channels weren't compared, SiGe among them. The channel's gap, which the barrier for electrons subtracts, is unchecked, as are the density, the permittivity and the bonds.", "properties": {}}, "caveats": ["The potential feels no long-range field, and it sets where the ions near the interface end up, and so the interface's dipole. Melting eight pairs again in r²SCAN moved their mean barriers by up to 0.7 eV, and the standard errors leave that out.", "A stack has a gap if r²SCAN gives it over 0.3 eV at its one k-point. The others are averaged in, and the mean is unsound if they are the majority.", "By our own rule, a cell is partly crystallised if its cations' strongest Bragg peak is over half a perfect crystal's. Glassy ones have 0.15 to 0.4 of it, and some lie between.", "The hybrid's gaps of these glasses can miss those of real films by about 2 eV either way. Silica's is 9.9 eV against a measured 8.9 (Afanas'ev and Stesmans, 2000)."], "this_stack": {"electron_barrier_ev": 3.089, "hole_barrier_ev": 4.634, "r2scan_gap_at_one_k_point_ev": 1.301}, "mean_of_all_stacks": {"electron_barrier_ev": 3.354, "hole_barrier_ev": 4.369, "percent_with_a_gap": 100.0}, "partly_crystallised": false, "strongest_bragg_peak_of_the_cations": 0.199, "mean_atom_of_the_channel_faces": {"bonds_to_insulator_anions": 2.25, "bonds_to_insulator_cations": 0.125, "bonds_along_the_face": 0.0, "share_with_under_four_bonds": 0.0}, "largest_force_left_ev_angstrom": 0.355, "quench_ps": 13.8, "structure_from_learned_potential": {"lattice_angstrom": [[11.782, 0.0, 0.0], [0.0, 11.782, 0.0], [0.0, 0.0, 33.834]], "sites_fractional": [["Ga", 0.0336, 0.9897, 0.4344], ["In", 0.2419, 0.285, 0.4381], ["Ga", 0.9934, 0.517, 0.4197], ["In", 0.2035, 0.7116, 0.4382], ["Ga", 0.4974, 0.0262, 0.4342], ["In", 0.773, 0.2641, 0.4215], ["Ga", 0.4636, 0.5056, 0.4297], ["In", 0.6938, 0.687, 0.4468], ["As", 0.1167, 0.384, 0.3856], ["As", 0.3772, 0.1496, 0.3934], ["As", 0.1227, 0.861, 0.3887], ["As", 0.3715, 0.6409, 0.3884], ["As", 0.6059, 0.3828, 0.3911], ["As", 0.9049, 0.1168, 0.3912], ["As", 0.6074, 0.8688, 0.3986], ["As", 0.8645, 0.6488, 0.3898], ["Ga", 0.0017, 0.2502, 0.3464], ["In", 0.2565, 0.005, 0.3497], ["Ga", 0.9949, 0.7499, 0.3463], ["In", 0.2556, 0.5048, 0.345], ["Ga", 0.5, 0.2543, 0.3473], ["In", 0.7478, 0.9912, 0.3521], ["Ga", 0.5024, 0.7591, 0.3483], ["In", 0.7501, 0.5042, 0.3478], ["As", 0.1151, 0.125, 0.3047], ["As", 0.385, 0.375, 0.3047], ["As", 0.1151, 0.625, 0.3047], ["As", 0.385, 0.875, 0.3047], ["As", 0.6151, 0.125, 0.3047], ["As", 0.885, 0.375, 0.3047], ["As", 0.6151, 0.625, 0.3047], ["As", 0.885, 0.875, 0.3047], ["Ga", 0.0, 0.0, 0.2612], ["In", 0.25, 0.25, 0.2612], ["Ga", 0.0, 0.5, 0.2612], ["In", 0.25, 0.75, 0.2612], ["Ga", 0.5, 0.0, 0.2612], ["In", 0.75, 0.25, 0.2612], ["Ga", 0.5, 0.5, 0.2612], ["In", 0.75, 0.75, 0.2612], ["As", 0.1151, 0.375, 0.2176], ["As", 0.385, 0.125, 0.2176], ["As", 0.1151, 0.875, 0.2176], ["As", 0.385, 0.625, 0.2176], ["As", 0.6151, 0.375, 0.2176], ["As", 0.885, 0.125, 0.2176], ["As", 0.6151, 0.875, 0.2176], ["As", 0.885, 0.625, 0.2176], ["Ga", 0.0, 0.25, 0.1741], ["In", 0.25, 0.0, 0.1741], ["Ga", 0.0, 0.75, 0.1741], ["In", 0.25, 0.5, 0.1741], ["Ga", 0.5, 0.25, 0.1741], ["In", 0.75, 0.0, 0.1741], ["Ga", 0.5, 0.75, 0.1741], ["In", 0.75, 0.5, 0.1741], ["As", 0.1151, 0.125, 0.1306], ["As", 0.385, 0.375, 0.1306], ["As", 0.1151, 0.625, 0.1306], ["As", 0.385, 0.875, 0.1306], ["As", 0.6151, 0.125, 0.1306], ["As", 0.885, 0.375, 0.1306], ["As", 0.6151, 0.625, 0.1306], ["As", 0.885, 0.875, 0.1306], ["Ga", 0.9919, 0.0075, 0.0858], ["In", 0.2561, 0.2458, 0.0869], ["Ga", 0.9915, 0.5035, 0.087], ["In", 0.2498, 0.7526, 0.0863], ["Ga", 0.4993, 0.0045, 0.088], ["In", 0.7567, 0.249, 0.0837], ["Ga", 0.496, 0.5038, 0.0911], ["In", 0.7559, 0.7475, 0.0853], ["As", 0.1126, 0.3721, 0.0469], ["As", 0.4001, 0.1348, 0.0405], ["As", 0.1127, 0.8881, 0.044], ["As", 0.4019, 0.635, 0.0491], ["As", 0.626, 0.4025, 0.0482], ["As", 0.8867, 0.1239, 0.0342], ["As", 0.623, 0.8898, 0.0467], ["As", 0.8839, 0.6216, 0.0384], ["Ga", 0.0403, 0.2369, 0.9979], ["In", 0.25, 0.0117, 0.0016], ["Ga", 0.0176, 0.7438, 0.0012], ["In", 0.2436, 0.5201, 0.0171], ["Ga", 0.4933, 0.3097, 0.0053], ["In", 0.7133, 0.0157, 0.9898], ["Ga", 0.5267, 0.7858, 0.994], ["In", 0.7073, 0.5428, 0.9914], ["Ta", 0.0034, 0.6203, 0.5186], ["O", 0.0852, 0.7853, 0.7207], ["Si", 0.3223, 0.4206, 0.6323], ["O", 0.4575, 0.84, 0.7453], ["Ta", 0.4042, 0.4912, 0.8068], ["O", 0.2949, 0.295, 0.5444], ["O", 0.0628, 0.604, 0.4607], ["O", 0.2308, 0.8733, 0.5111], ["O", 0.807, 0.538, 0.8588], ["O", 0.9463, 0.1525, 0.9022], ["O", 0.3264, 0.5416, 0.6089], ["O", 0.5844, 0.3384, 0.9622], ["Si", 0.8783, 0.6679, 0.6852], ["Si", 0.6437, 0.2542, 0.932], ["O", 0.3835, 0.1391, 0.5931], ["O", 0.9647, 0.7856, 0.9535], ["O", 0.627, 0.498, 0.6271], ["Si", 0.6964, 0.4812, 0.6684], ["Si", 0.87, 0.6984, 0.6003], ["Ta", 0.6149, 0.2308, 0.5025], ["Si", 0.6981, 0.7972, 0.7183], ["O", 0.5378, 0.152, 0.8302], ["O", 0.8103, 0.228, 0.6069], ["Si", 0.0857, 0.009, 0.6083], ["Si", 0.5447, 0.9387, 0.7602], ["Si", 0.8571, 0.9561, 0.5747], ["O", 0.7645, 0.3107, 0.4844], ["O", 0.2767, 0.0814, 0.5267], ["Si", 0.3363, 0.4286, 0.9405], ["O", 0.1633, 0.0348, 0.4606], ["O", 0.8109, 0.2076, 0.7602], ["Si", 0.9095, 0.4516, 0.8489], ["Si", 0.1347, 0.8015, 0.8734], ["O", 0.615, 0.4749, 0.7069], ["Si", 0.2523, 0.2033, 0.9321], ["O", 0.3221, 0.9755, 0.9469], ["O", 0.594, 0.1881, 0.6087], ["O", 0.6097, 0.1233, 0.9458], ["Si", 0.2052, 0.8143, 0.5537], ["Ta", 0.037, 0.9338, 0.7076], ["O", 0.4624, 0.1558, 0.6675], ["Si", 0.4713, 0.0355, 0.8355], ["O", 0.5104, 0.0548, 0.7367], ["O", 0.6693, 0.6779, 0.7393], ["O", 0.9174, 0.9135, 0.4561], ["O", 0.3659, 0.793, 0.9871], ["O", 0.6743, 0.3128, 0.8116], ["O", 0.8473, 0.9522, 0.5274], ["O", 0.4685, 0.6423, 0.7092], ["O", 0.4325, 0.4649, 0.9093], ["Si", 0.2651, 0.9933, 0.4899], ["O", 0.9665, 0.0317, 0.5863], ["Si", 0.4734, 0.5886, 0.8921], ["Si", 0.7117, 0.1484, 0.59], ["O", 0.5087, 0.6717, 0.5983], ["O", 0.8521, 0.9668, 0.8725], ["Si", 0.3017, 0.5234, 0.4993], ["Si", 0.6229, 0.5975, 0.5937], ["O", 0.5955, 0.6638, 0.9748], ["O", 0.9318, 0.6139, 0.5699], ["Si", 0.8609, 0.2737, 0.6481], ["O", 0.5388, 0.588, 0.4705], ["O", 0.7968, 0.9377, 0.9469], ["O", 0.5361, 0.5452, 0.7786], ["Ta", 0.4503, 0.7961, 0.6904], ["O", 0.43, 0.3395, 0.6214], ["O", 0.0878, 0.6437, 0.7818], ["Si", 0.8013, 0.2644, 0.8044], ["O", 0.1379, 0.1367, 0.6126], ["O", 0.287, 0.6505, 0.485], ["O", 0.0017, 0.8094, 0.8759], ["Si", 0.5719, 0.2791, 0.841], ["O", 0.7776, 0.5237, 0.9365], ["O", 0.3565, 0.7397, 0.6486], ["O", 0.7193, 0.8236, 0.4822], ["Si", 0.2615, 0.4612, 0.7198], ["O", 0.1761, 0.6886, 0.8504], ["O", 0.8845, 0.3734, 0.8094], ["O", 0.0267, 0.5183, 0.8409], ["O", 0.311, 0.1463, 0.7205], ["O", 0.4762, 0.1809, 0.524], ["O", 0.1589, 0.6781, 0.9902], ["O", 0.1857, 0.474, 0.5211], ["O", 0.1842, 0.5757, 0.7163], ["Ta", 0.187, 0.0705, 0.843], ["Si", 0.1692, 0.3342, 0.5287], ["O", 0.2647, 0.5432, 0.9508], ["Ta", 0.4647, 0.0272, 0.9339], ["O", 0.882, 0.8301, 0.5892], ["O", 0.0269, 0.0704, 0.8368], ["O", 0.2069, 0.1415, 0.8911], ["Si", 0.0828, 0.6504, 0.735], ["O", 0.6052, 0.2837, 0.8869], ["Si", 0.3565, 0.1729, 0.5478], ["O", 0.7702, 0.5933, 0.6753], ["O", 0.1931, 0.7983, 0.9171], ["O", 0.8257, 0.1646, 0.8358], ["O", 0.1425, 0.2774, 0.4869], ["Si", 0.416, 0.0742, 0.7022], ["O", 0.7759, 0.7268, 0.8984], ["O", 0.7046, 0.1702, 0.5426], ["Si", 0.1021, 0.272, 0.6098], ["O", 0.9334, 0.4709, 0.5101], ["O", 0.8469, 0.1784, 0.6821], ["O", 0.4275, 0.5994, 0.8467], ["O", 0.1858, 0.3482, 0.7292], ["O", 0.3409, 0.0548, 0.8237], ["O", 0.7866, 0.38, 0.6629], ["O", 0.3117, 0.7487, 0.5733], ["O", 0.936, 0.6903, 0.6427], ["Si", 0.373, 0.672, 0.6071], ["O", 0.4805, 0.99, 0.8806], ["O", 0.8951, 0.4031, 0.4378], ["O", 0.06, 0.96, 0.6536], ["O", 0.1816, 0.1809, 0.797], ["O", 0.3378, 0.4401, 0.4598], ["Si", 0.5405, 0.5137, 0.5127], ["O", 0.9933, 0.3, 0.6378], ["O", 0.2459, 0.3381, 0.9226], ["O", 0.9109, 0.7374, 0.5029], ["O", 0.963, 0.6085, 0.7161], ["O", 0.5352, 0.9467, 0.807], ["O", 0.7459, 0.0155, 0.5943], ["Ta", 0.2804, 0.712, 0.9516], ["Si", 0.4657, 0.2067, 0.6239], ["Ta", 0.1725, 0.1942, 0.7435], ["O", 0.3688, 0.388, 0.9852], ["O", 0.6066, 0.1386, 0.4574], ["O", 0.2407, 0.5032, 0.8156], ["O", 0.7348, 0.6746, 0.5993], ["Si", 0.7426, 0.5919, 0.8977], ["Si", 0.5696, 0.5814, 0.7345], ["O", 0.1163, 0.7146, 0.5414], ["O", 0.9882, 0.3124, 0.9559], ["O", 0.4626, 0.3591, 0.8293], ["O", 0.9076, 0.0129, 0.7262], ["Si", 0.9094, 0.2757, 0.92], ["O", 0.6069, 0.8139, 0.6806], ["O", 0.6743, 0.9037, 0.747], ["O", 0.3884, 0.1795, 0.9362], ["O", 0.4076, 0.6862, 0.9166], ["O", 0.356, 0.4636, 0.7532], ["O", 0.7489, 0.5391, 0.474], ["Si", 0.8466, 0.8602, 0.4919], ["O", 0.3883, 0.9505, 0.6827], ["O", 0.3261, 0.4463, 0.6785], ["O", 0.9258, 0.3657, 0.8849], ["O", 0.0784, 0.3058, 0.5635], ["O", 0.5487, 0.9184, 0.9612], ["O", 0.5606, 0.382, 0.4996], ["O", 0.8302, 0.7909, 0.7023], ["O", 0.1402, 0.0207, 0.7314], ["O", 0.385, 0.9781, 0.4675], ["O", 0.2064, 0.3508, 0.6236], ["Ta", 0.8737, 0.8441, 0.9125], ["Si", 0.89, 0.153, 0.7267], ["Si", 0.8323, 0.435, 0.4802], ["O", 0.1569, 0.9127, 0.5841], ["O", 0.4105, 0.519, 0.5287], ["Si", 0.133, 0.5856, 0.823], ["O", 0.6238, 0.5482, 0.5485], ["O", 0.6078, 0.59, 0.8884], ["O", 0.0163, 0.2046, 0.7305], ["Si", 0.9091, 0.0849, 0.8624], ["O", 0.1883, 0.9131, 0.8513], ["O", 0.1744, 0.1636, 0.9705], ["O", 0.7793, 0.2616, 0.9342]]}, "structure_after_r2scan": {"lattice_angstrom": [[11.782, 0.0, 0.0], [0.0, 11.782, 0.0], [0.0, 0.0, 33.834]], "sites_fractional": [["Ga", 0.0285, 0.9785, 0.4358], ["In", 0.2481, 0.2736, 0.438], ["Ga", 0.9926, 0.5048, 0.4189], ["In", 0.2043, 0.6981, 0.4397], ["Ga", 0.4946, 0.0073, 0.4346], ["In", 0.7747, 0.2553, 0.4229], ["Ga", 0.4716, 0.493, 0.4297], ["In", 0.706, 0.6712, 0.4498], ["As", 0.1212, 0.3761, 0.3863], ["As", 0.3793, 0.138, 0.3941], ["As", 0.1212, 0.8516, 0.3905], ["As", 0.3767, 0.6359, 0.3911], ["As", 0.6081, 0.3716, 0.3915], ["As", 0.9083, 0.1126, 0.3912], ["As", 0.6112, 0.8584, 0.3999], ["As", 0.8645, 0.6409, 0.3904], ["Ga", 0.0009, 0.249, 0.3463], ["In", 0.2516, 0.9987, 0.3502], ["Ga", 0.9934, 0.7474, 0.3463], ["In", 0.2563, 0.5051, 0.3459], ["Ga", 0.4967, 0.2486, 0.347], ["In", 0.7463, 0.9888, 0.353], ["Ga", 0.502, 0.7564, 0.3486], ["In", 0.7471, 0.5002, 0.3477], ["As", 0.1151, 0.125, 0.3047], ["As", 0.385, 0.375, 0.3047], ["As", 0.1151, 0.625, 0.3047], ["As", 0.385, 0.875, 0.3047], ["As", 0.6151, 0.125, 0.3047], ["As", 0.885, 0.375, 0.3047], ["As", 0.6151, 0.625, 0.3047], ["As", 0.885, 0.875, 0.3047], ["Ga", 0.0, 0.0, 0.2612], ["In", 0.25, 0.25, 0.2612], ["Ga", 0.0, 0.5, 0.2612], ["In", 0.25, 0.75, 0.2612], ["Ga", 0.5, 0.0, 0.2612], ["In", 0.75, 0.25, 0.2612], ["Ga", 0.5, 0.5, 0.2612], ["In", 0.75, 0.75, 0.2612], ["As", 0.1151, 0.375, 0.2176], ["As", 0.385, 0.125, 0.2176], ["As", 0.1151, 0.875, 0.2176], ["As", 0.385, 0.625, 0.2176], ["As", 0.6151, 0.375, 0.2176], ["As", 0.885, 0.125, 0.2176], ["As", 0.6151, 0.875, 0.2176], ["As", 0.885, 0.625, 0.2176], ["Ga", 0.0, 0.25, 0.1741], ["In", 0.25, 0.0, 0.1741], ["Ga", 0.0, 0.75, 0.1741], ["In", 0.25, 0.5, 0.1741], ["Ga", 0.5, 0.25, 0.1741], ["In", 0.75, 0.0, 0.1741], ["Ga", 0.5, 0.75, 0.1741], ["In", 0.75, 0.5, 0.1741], ["As", 0.1151, 0.125, 0.1306], ["As", 0.385, 0.375, 0.1306], ["As", 0.1151, 0.625, 0.1306], ["As", 0.385, 0.875, 0.1306], ["As", 0.6151, 0.125, 0.1306], ["As", 0.885, 0.375, 0.1306], ["As", 0.6151, 0.625, 0.1306], ["As", 0.885, 0.875, 0.1306], ["Ga", 0.994, 0.0024, 0.0858], ["In", 0.2563, 0.2441, 0.0865], ["Ga", 0.9944, 0.4984, 0.0868], ["In", 0.2533, 0.7478, 0.0869], ["Ga", 0.5008, 0.0026, 0.088], ["In", 0.7596, 0.2432, 0.0831], ["Ga", 0.5021, 0.4974, 0.0903], ["In", 0.7587, 0.7439, 0.0862], ["As", 0.107, 0.3611, 0.0455], ["As", 0.3953, 0.1246, 0.0399], ["As", 0.1124, 0.8763, 0.0448], ["As", 0.3971, 0.6224, 0.0487], ["As", 0.6217, 0.3872, 0.046], ["As", 0.8814, 0.1065, 0.0342], ["As", 0.6169, 0.8762, 0.0484], ["As", 0.8816, 0.613, 0.0392], ["Ga", 0.0338, 0.2172, 0.9982], ["In", 0.2478, 0.9947, 0.0012], ["Ga", 0.0155, 0.7341, 0.0024], ["In", 0.2394, 0.5065, 0.0152], ["Ga", 0.4868, 0.2914, 0.0028], ["In", 0.7026, 0.99, 0.9885], ["Ga", 0.511, 0.7618, 0.9986], ["In", 0.7067, 0.5304, 0.9931], ["Ta", 0.99, 0.6061, 0.5159], ["O", 0.0837, 0.7474, 0.721], ["Si", 0.3281, 0.3849, 0.6357], ["O", 0.4547, 0.8007, 0.7447], ["Ta", 0.3964, 0.4665, 0.8067], ["O", 0.3066, 0.2638, 0.5478], ["O", 0.0592, 0.5896, 0.4612], ["O", 0.2344, 0.8422, 0.5133], ["O", 0.7988, 0.512, 0.8603], ["O", 0.941, 0.1283, 0.904], ["O", 0.3223, 0.5038, 0.6116], ["O", 0.5725, 0.3157, 0.9585], ["Si", 0.8726, 0.6387, 0.6832], ["Si", 0.6303, 0.2274, 0.9292], ["O", 0.3964, 0.1067, 0.5945], ["O", 0.9515, 0.788, 0.9575], ["O", 0.6342, 0.4598, 0.626], ["Si", 0.7021, 0.4471, 0.6676], ["Si", 0.8575, 0.6769, 0.5989], ["Ta", 0.6197, 0.2096, 0.5025], ["Si", 0.6965, 0.7609, 0.719], ["O", 0.4949, 0.1185, 0.8293], ["O", 0.8201, 0.2047, 0.6076], ["Si", 0.0912, 0.9755, 0.6094], ["Si", 0.5407, 0.9002, 0.7605], ["Si", 0.8573, 0.9367, 0.5757], ["O", 0.766, 0.3027, 0.4867], ["O", 0.2844, 0.0488, 0.5299], ["Si", 0.3239, 0.4062, 0.9387], ["O", 0.1534, 0.0044, 0.4673], ["O", 0.8145, 0.1679, 0.7619], ["Si", 0.897, 0.4225, 0.8488], ["Si", 0.1105, 0.7626, 0.8711], ["O", 0.6219, 0.4355, 0.7064], ["Si", 0.2437, 0.1766, 0.9313], ["O", 0.3108, 0.9506, 0.9456], ["O", 0.6052, 0.1711, 0.6105], ["O", 0.5977, 0.0996, 0.9461], ["Si", 0.2028, 0.7775, 0.5542], ["Ta", 0.0423, 0.899, 0.7086], ["O", 0.4777, 0.1201, 0.6683], ["Si", 0.459, 0.9896, 0.8365], ["O", 0.505, 0.0175, 0.7382], ["O", 0.6697, 0.6415, 0.7408], ["O", 0.8981, 0.9187, 0.4546], ["O", 0.3525, 0.7694, 0.9852], ["O", 0.6551, 0.2588, 0.8079], ["O", 0.8488, 0.9438, 0.5287], ["O", 0.4766, 0.6049, 0.7071], ["O", 0.4169, 0.4404, 0.906], ["Si", 0.2637, 0.9651, 0.4922], ["O", 0.9699, 0.0027, 0.5901], ["Si", 0.4656, 0.5631, 0.8907], ["Si", 0.719, 0.1298, 0.5899], ["O", 0.5037, 0.632, 0.6015], ["O", 0.8772, 0.9361, 0.8714], ["Si", 0.3075, 0.5028, 0.4994], ["Si", 0.6213, 0.5647, 0.5948], ["O", 0.599, 0.6555, 0.9773], ["O", 0.9092, 0.5965, 0.5655], ["Si", 0.8721, 0.2456, 0.6489], ["O", 0.5585, 0.5619, 0.4715], ["O", 0.7721, 0.9212, 0.9406], ["O", 0.533, 0.4973, 0.7759], ["Ta", 0.451, 0.7579, 0.6896], ["O", 0.4374, 0.308, 0.6248], ["O", 0.0942, 0.5886, 0.7766], ["Si", 0.7882, 0.2259, 0.805], ["O", 0.1481, 0.1011, 0.6132], ["O", 0.2856, 0.6295, 0.4861], ["O", 0.9809, 0.7429, 0.8798], ["Si", 0.5512, 0.239, 0.8381], ["O", 0.773, 0.5011, 0.9383], ["O", 0.3489, 0.7019, 0.6501], ["O", 0.7198, 0.8057, 0.4869], ["Si", 0.2584, 0.4367, 0.7193], ["O", 0.1614, 0.6588, 0.8454], ["O", 0.8607, 0.3414, 0.8113], ["O", 0.0144, 0.4846, 0.8375], ["O", 0.3107, 0.1086, 0.7157], ["O", 0.4858, 0.1501, 0.5252], ["O", 0.1486, 0.6591, 0.9878], ["O", 0.2012, 0.4429, 0.5223], ["O", 0.1664, 0.5328, 0.7062], ["Ta", 0.1772, 0.0363, 0.8429], ["Si", 0.1836, 0.3057, 0.53], ["O", 0.2532, 0.5222, 0.9486], ["Ta", 0.456, 0.001, 0.9338], ["O", 0.871, 0.8086, 0.5893], ["O", 0.0216, 0.0742, 0.8342], ["O", 0.2023, 0.1092, 0.8907], ["Si", 0.0775, 0.6097, 0.7307], ["O", 0.5883, 0.2457, 0.8837], ["Si", 0.367, 0.1408, 0.5492], ["O", 0.7617, 0.5672, 0.675], ["O", 0.1823, 0.7719, 0.9123], ["O", 0.8103, 0.1328, 0.8393], ["O", 0.1588, 0.2467, 0.4884], ["Si", 0.4208, 0.0376, 0.7005], ["O", 0.7611, 0.7024, 0.901], ["O", 0.7118, 0.1527, 0.5429], ["Si", 0.1131, 0.2366, 0.6107], ["O", 0.9554, 0.4401, 0.5124], ["O", 0.8563, 0.1525, 0.6838], ["O", 0.4293, 0.5782, 0.844], ["O", 0.203, 0.3155, 0.7335], ["O", 0.3255, 0.9799, 0.8284], ["O", 0.8028, 0.3554, 0.6642], ["O", 0.3065, 0.7097, 0.5749], ["O", 0.9282, 0.6619, 0.6404], ["Si", 0.3674, 0.634, 0.6086], ["O", 0.4852, 0.954, 0.8818], ["O", 0.896, 0.3917, 0.4389], ["O", 0.0694, 0.929, 0.6553], ["O", 0.2038, 0.1412, 0.7966], ["O", 0.3478, 0.424, 0.4599], ["Si", 0.545, 0.4897, 0.5133], ["O", 0.0054, 0.2645, 0.6393], ["O", 0.2356, 0.3115, 0.9222], ["O", 0.9266, 0.7443, 0.5015], ["O", 0.9534, 0.575, 0.7141], ["O", 0.5324, 0.91, 0.8075], ["O", 0.748, 0.9968, 0.5961], ["Ta", 0.2699, 0.6911, 0.9483], ["Si", 0.4761, 0.1764, 0.6251], ["Ta", 0.1817, 0.1593, 0.7438], ["O", 0.3615, 0.3727, 0.9838], ["O", 0.6095, 0.1202, 0.4574], ["O", 0.2361, 0.4633, 0.8226], ["O", 0.7231, 0.653, 0.6023], ["Si", 0.735, 0.5663, 0.8992], ["Si", 0.5739, 0.5418, 0.7335], ["O", 0.1116, 0.6783, 0.5427], ["O", 0.9692, 0.2905, 0.9581], ["O", 0.4511, 0.33, 0.8269], ["O", 0.9134, 0.9807, 0.7262], ["Si", 0.8986, 0.2518, 0.9203], ["O", 0.6075, 0.7793, 0.6812], ["O", 0.6711, 0.8658, 0.7485], ["O", 0.3791, 0.1531, 0.9373], ["O", 0.4004, 0.661, 0.915], ["O", 0.3281, 0.4864, 0.7554], ["O", 0.7882, 0.5427, 0.4836], ["Si", 0.845, 0.8553, 0.492], ["O", 0.3952, 0.9143, 0.681], ["O", 0.3388, 0.4117, 0.6822], ["O", 0.9211, 0.3409, 0.8854], ["O", 0.0931, 0.2766, 0.5653], ["O", 0.5308, 0.9009, 0.9669], ["O", 0.5565, 0.3569, 0.501], ["O", 0.8281, 0.7595, 0.7028], ["O", 0.1438, 0.9834, 0.7343], ["O", 0.38, 0.9545, 0.4671], ["O", 0.2153, 0.31, 0.6293], ["Ta", 0.8625, 0.8193, 0.9129], ["Si", 0.8971, 0.1205, 0.728], ["Si", 0.8471, 0.419, 0.4836], ["O", 0.1558, 0.8748, 0.5856], ["O", 0.4165, 0.5048, 0.5291], ["Si", 0.1263, 0.5458, 0.8212], ["O", 0.6286, 0.5193, 0.5496], ["O", 0.5999, 0.5577, 0.8907], ["O", 0.0233, 0.1719, 0.7345], ["Si", 0.9096, 0.0646, 0.8628], ["O", 0.1348, 0.8843, 0.8495], ["O", 0.1654, 0.1417, 0.9701], ["O", 0.7659, 0.2363, 0.9306]]}, "definitions": "The barrier for holes is the channel's valence edge less the insulator's, and that for electrons is the insulator's conduction edge less the channel's. By our own rule, the glass's valence edge passes over one filled level for every 20 anions, which in oxides usually puts it 0.2 to 0.7 eV under the highest, and with nitrogen can put it further. Its conduction edge passes over up to as many empty levels that are spread over fewer than ten atoms.", "run_times": ["r²SCAN and HSE06 on the channel's crystal in our DFT code (8 atoms): 279 s on 16 vCPUs (AMD EPYC).", "melt, quench and vibrations of the glass with PET-MAD, 6 runs (124 atoms): 1,035 to 2,204 s each on 4 vCPUs (AMD EPYC, Intel Xeon).", "r²SCAN relaxation of the glass in our DFT code, 6 runs (124 atoms): 179 to 843 s each on 16 vCPUs (AMD EPYC).", "levels of the glass in our DFT code, once with HSE06 and twice with dielectric-dependent PBE0, 6 runs (124 atoms): 319 to 1,192 s each on 16 vCPUs (AMD EPYC, Intel Xeon).", "melt and quench of the insulator on the channel with PET-MAD, 10 runs (255 atoms): 562 to 2,476 s each on 16 vCPUs (AMD EPYC, Intel Xeon).", "r²SCAN relaxation of the stack in our DFT code, 10 runs (255 atoms): 266 to 487 s each on 16 vCPUs (AMD EPYC, Intel Xeon)."]}